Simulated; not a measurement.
{"title": "Selective deposition: binding and first reactions of SiH₃Cl [chlorosilane] on Si₀.₅Ge₀.₅(100)-(2×1), with one H on each dimer atom", "notation": "A star marks what is bound to the surface.", "series": [{"series": "Selective deposition: SiH₃Cl [chlorosilane] on each surface", "what_changes": "the surface"}, {"series": "Selective deposition: each precursor on Si₀.₅Ge₀.₅(100)-(2×1), with one H on each dimer atom", "what_changes": "the precursor"}], "method": {"slab": "The slab was cut from the bulk crystal, with 7 atomic layers and an H-capped back. The lowest 2 layers and their H are held. For this record DFT relaxed all but the 32 held atoms of the slab's 80 (Ge₂₈Si₂₈H₂₄), in a periodic cell of 11.07 by 11.07 Å at 90° (1.22 nm²) that is 27.5 Å high.", "dft": "Plane-wave PAW DFT in our DFT code, with a cutoff of 510 eV (around which the plane waves fade out), a 2×2 mesh of k-points shifted from Γ by 0.5 and 0.5 of a step, Gaussian smearing of 0.01 eV and a dipole correction. Each gas is one molecule in a box, at the same cutoff. Structures were converged on r²SCAN+rVV10's own forces, to 0.03 eV/Å unless a doubt says otherwise, by our optimiser, in which a learned potential only chooses the next point. Each energy is then a single point with a search for lower electronic states, magnetic ones included. The values in HSE06-D3(BJ), optB88-vdW, rev-vdW-DF2 and ωB97M-V are such single points on r²SCAN+rVV10's structures, and not those methods' own minima or saddles. VASP 6.6.1 repeated r²SCAN+rVV10's single points, with its own PAW datasets and a cutoff of 600 eV.", "search_for_poses": "Poses of the whole molecule were proposed by the learned potential PET-MAD-S 1.6.0 and another learned potential, from 208 starts and by brief heating. DFT relaxed 6 of the lowest. The bound state is the lowest that stayed whole, of those and of the reactions' own starts, and a lower one may exist.", "search_for_reactions": "The sorts of reaction were chosen by rule, from the molecule's groups and the face's sites. Each was searched with the potential PET-MAD (PET-MAD-S 1.6, learned from r²SCAN without spin), with D3(BJ) added, from many docked starts at a few sites of each kind and from the lowest poses, by climbing from half-made bonds and by driving them. A second search with a learned potential proposed further paths. DFT followed the likeliest paths of the likeliest sorts, going by their tops and by how firmly their products are held. A product is its own path's, and a lower one may lie at another site. A saddle has a negative curvature in DFT, and was followed down on both sides. No barrier was searched for between the gas, the bound state and a path's own start. A lower path, or another reaction altogether, may exist.", "warnings": "The optimiser's points go through the program's interface for dynamics, which can warn of a trajectory's energy whenever the search jumps to an unrelated structure. A real change of electronic state at a given structure shows against its single point, and is then listed as a doubt.", "states": "All of these are r²SCAN+rVV10's, unless a key names another method. An atom's number is its place in the cell, and a bonded neighbour is any atom within about 1.3 times the sum of the covalent radii, which at a saddle can be a mere contact. Energies count from the surface before the step, with any arriving gas far away. An imaginary wavenumber is from DFT's curvature along a direction that the optimiser's model gave, so its size is a lower limit. Bader's charges are left out where their basins were doubtful, and on a slab with covalent bonds between like atoms, where their signs can mislead. Löwdin's are on another scale, and are too positive by the electrons that their orbitals miss, as their mean shows. A slab's gap and edges are those of the whole thin slab at its k-points, surface states and underside included, so they aren't the material's own. Those points omit Γ, so they can overstate even the slab's gap, and serve only to compare states. Where a molecule has no bound empty level, its LUMO is a state of its box. The dipole is the whole cell's, and is positive where its positive end is on top. Lists of vibrations hold the other atoms still, and so can give a smaller imaginary one. Positions are those of the molecule and the atoms that hold it, with the vacuum along +z."}, "known_errors": ["This method's transition states missed our check against measurements: r²SCAN+rVV10 put 18 of 19, mostly of small molecules on silicon and metals, lower against the gas than experiments do, and was off by 0.38 eV on average (76% of their mean size, or 3.7 decades in a rate at 250 °C), and rev-vdW-DF2 by 0.30 eV (59%). A second check judged r²SCAN+rVV10's mean errors by pass marks that we fixed beforehand. Its measurements are mostly of small molecules, and its desorptions mostly of weakly bound ones, near 200 K. The 55 free-energy barriers to desorption from metals were 22% off, mostly too high, which passes, but is no better than guessing one value for all (rev-vdW-DF2 was 30% off, mostly too low, and misses). Without Au and Ag r²SCAN+rVV10's error is 32%, which would miss. The 31 on bare oxides and graphite were 18% off, which passes (rev-vdW-DF2 was 29% off, and misses). The 20 prefactors of desorption were 1.5 decades off, mostly too high, which only just passes, but is no better than guessing one value for all. The 16 free-energy barriers to a first reaction on metals were 26% off, mostly too low, which misses (rev-vdW-DF2 was 26% off, mostly too low, and misses). The 14 free-energy barriers to a layer's decomposition on metals were 51% off, mostly too high, which misses, and is no better than guessing one value for all (rev-vdW-DF2 was 50% off, and misses). The worst was four times too high, in a perfect layer that left its fragments no free site, and 3 more layers gave no value. The 10 chances that a precursor reacts at a collision were 4.2 decades off, too high in 8, which misses, and is no better than guessing one value for all (rev-vdW-DF2 was 4.0 decades off, too high in 8, and misses). About half of those references are our estimates from the dose that saturates a face, whereas the calculation is for its best site. The 12 chances that H₂ or CH₄ reacts at a collision with a metal were 1.6 decades off, too high in 12, which passes (rev-vdW-DF2 was 1.0 decades off, too high in 10, and passes). The 43 full layers' densities were 27% off, which misses. On metals the outcome was right for 42 of 43 molecules that react on heating, and 18 of 27 that leave whole, which misses. Another 5 of its slowest cases hadn't ended. No rate was checked for a precursor of Mo, Ru or Hf, on a native oxide, or for any precursor on a layer.", "In r²SCAN+rVV10, 39 bound states moved by 0.02 eV on average (1% of the binding), and by 0.2 eV at most. The tops of 34 fastest reactions moved by 0.11 eV (11% of the barrier): four were lower by 0.1 to 0.5 eV, and three were higher, the worst by 0.8 and 1.2 eV. Once a slower reaction's top fell by 0.5 eV, which made it the fastest. Both searches share their potentials and their rules for sites, so they can miss the same path.", "Outside the rates, energies are electronic ones, extrapolated to no smearing, with no zero-point, thermal or entropy terms and no spin–orbit coupling. They hold for this slab and coverage, and the slab's size wasn't varied for this case.", "The face is one ideal slab, without steps, defects or impurities other than any that its description names, and it carries one such molecule in each cell.", "These are calculated steps on ideal slabs, and no forecast of whether or where a film grows, even where the methods agree. A rule that we built on such steps called 22 of 50 published cases of selective deposition rightly (44%), where always saying “no selectivity” gets 25.", "Our H-terminated SiGe(100) is taken to keep all its H, but a dimer's loss of H₂ costs only 1.7 eV on average in r²SCAN+rVV10. So a hot face has some bare dimers, whose reactions are left out, and can outweigh those that are given."], "doubts": ["The alloy is one random arrangement, with each layer half Ge and every dimer Si–Ge, whereas Ge gathers at a real face."], "binding": {"value": {"quantity": "adsorption energy, which is negative where it binds. With its sign turned it's the barrier to desorption, if none lies in the way of adsorption", "eV": {"r²SCAN+rVV10": -0.27, "HSE06-D3(BJ)": -0.41, "optB88-vdW": -0.35, "rev-vdW-DF2": -0.26, "ωB97M-V": -0.35, "r²SCAN+rVV10 in VASP": -0.28}, "agreement": "The slab's 5 methods with dispersion agree on the sign, and span 0.15 eV, or 56% of r²SCAN+rVV10's value."}, "relaxed_poses_above_the_lowest_in_r²SCAN+rVV10_eV": "0.00, 0.00, 0.00, 0.00, 0.00, 0.01. These are the relaxations' own energies, before any search for a lower magnetic state.", "held_by": "no bond or hydrogen bond, going by distances", "shortest_distances_Å": {"its Si to the face's H": 2.77}, "states": {"the surface alone": {"bonded_neighbours_Å": {"H77": "Si53 1.49", "H80": "Ge56 1.54"}, "loewdin_charges_e": {"H77": -0.05, "H80": -0.01, "mean of all atoms": 0.03}, "gap_eV": {"r²SCAN+rVV10": 1.68, "HSE06-D3(BJ)": 2.07}, "band_edges_from_the_vacuum_eV": {"r²SCAN+rVV10": {"highest_filled": -5.06, "lowest_empty": -3.38}, "HSE06-D3(BJ)": {"highest_filled": -5.27, "lowest_empty": -3.2}}, "dipole_e_Å": 0.01}, "the free molecule": {"bonded_neighbours_Å": {"Si81": "H82 1.48, H84 1.48, H83 1.48, Cl85 2.05", "Cl85": "Si81 2.05"}, "loewdin_charges_e": {"Si81": 0.8, "Cl85": -0.26, "mean of all atoms": 0.06}, "homo_lumo_gap_eV": {"r²SCAN+rVV10": 7.31, "HSE06-D3(BJ)": 7.87}}, "the bound molecule": {"bonded_neighbours_Å": {"H77": "Si53 1.50", "H80": "Ge56 1.54", "Si81": "H84 1.48, H82 1.48, H83 1.48, Cl85 2.06", "Cl85": "Si81 2.06"}, "loewdin_charges_e": {"H77": -0.07, "H80": -0.03, "Si81": 0.75, "Cl85": -0.26, "mean of all atoms": 0.03}, "gap_eV": {"r²SCAN+rVV10": 1.67, "HSE06-D3(BJ)": 2.07}, "dipole_e_Å": -0.1}}, "vibrations": {"method": "r²SCAN+rVV10, harmonic, with imaginary wavenumbers written as negative", "moving_atoms": "H3ClSi", "zero_point_energy_less_the_reactants_eV": 0.02, "wavenumbers_per_cm": [2254, 2246, 2221, 941, 929, 920, 683, 674, 534, 163, 98, 81, 43, 34, 24]}, "positions_Å": "Si53 -0.56 6.06 15.12; Ge56 3.27 2.16 15.14; H77 -0.24 5.68 16.53; H80 2.84 2.48 16.58; Si81 2.17 5.14 17.79; H82 1.68 6.41 18.37; H83 2.54 5.33 16.36; H84 1.17 4.07 17.93; Cl85 3.87 4.58 18.81"}, "reactions": [{"sort": "a swap of its Cl for the hydrogen of the face's Ge–H", "equation": "Ge–H* + SiH₃Cl → Ge–Cl* + SiH₄", "reacting_bonds": {"where_the_path's_search_began": "at a GeH bonded to two Ge and one Si", "bonds_to_form": ["Ge52–Cl85", "Si81–H76"], "bonds_to_break": ["Ge52–H76"], "bonds_free_to_break_or_stay": ["Si81–Cl85"]}, "outcome": "One saddle was found on the path.", "values": [{"quantity": "barrier, from the bound molecule to the highest saddle", "eV": {"r²SCAN+rVV10": 1.58, "HSE06-D3(BJ)": 1.61, "optB88-vdW": 1.4, "rev-vdW-DF2": 1.41, "ωB97M-V": 1.72, "r²SCAN+rVV10 in VASP": 1.59}, "agreement": "The slab's 5 methods with dispersion span 0.32 eV, or 20% of r²SCAN+rVV10's value."}, {"quantity": "energy of the highest saddle, from the reactants apart", "eV": {"r²SCAN+rVV10": 1.31, "HSE06-D3(BJ)": 1.2, "optB88-vdW": 1.05, "rev-vdW-DF2": 1.14, "ωB97M-V": 1.37, "r²SCAN+rVV10 in VASP": 1.3}, "agreement": "The slab's 5 methods with dispersion agree on the sign, and span 0.32 eV, or 24% of r²SCAN+rVV10's value."}, {"quantity": "reaction energy with all the products on the surface, from the reactants apart", "eV": {"r²SCAN+rVV10": -0.07, "HSE06-D3(BJ)": -0.21, "optB88-vdW": -0.24, "rev-vdW-DF2": -0.14, "ωB97M-V": -0.11, "r²SCAN+rVV10 in VASP": -0.09}, "agreement": "The slab's 5 methods with dispersion agree on the sign, and span 0.17 eV, about a value near zero."}, {"quantity": "reaction energy with the by-product in the gas, from the reactants apart", "eV": {"r²SCAN+rVV10": 0.09, "HSE06-D3(BJ)": 0.05, "optB88-vdW": -0.02, "rev-vdW-DF2": 0.02, "ωB97M-V": 0.12, "r²SCAN+rVV10 in VASP": 0.08}, "agreement": "The slab's 5 methods with dispersion lie on both sides of zero, and span 0.14 eV, about a value near zero."}, {"quantity": "desorption energy of the by-product, which includes the surface's relaxation afterwards, with no barrier searched for", "eV": {"r²SCAN+rVV10": 0.16, "HSE06-D3(BJ)": 0.25, "optB88-vdW": 0.22, "rev-vdW-DF2": 0.16, "ωB97M-V": 0.22, "r²SCAN+rVV10 in VASP": 0.17}, "agreement": "The slab's 5 methods with dispersion agree on the sign, and span 0.09 eV, or 56% of r²SCAN+rVV10's value."}], "states": [{"state": "the path's start", "is": "a minimum", "energy_eV": -0.23, "lengths_Å": {"Ge52–Cl85": 3.82, "Si81–H76": 2.96, "Ge52–H76": 1.54, "Si81–Cl85": 2.06}, "bonded_neighbours_Å": {"Ge52": "H76 1.54, Ge45 2.44, Ge44 2.44, Si49 2.45", "H76": "Ge52 1.54", "Si81": "H84 1.48, H82 1.48, H83 1.48, Cl85 2.06", "Cl85": "Si81 2.06"}, "loewdin_charges_e": {"Ge52": 0.08, "H76": -0.04, "Si81": 0.77, "Cl85": -0.26, "mean of all atoms": 0.03}, "gap_eV": {"r²SCAN+rVV10": 1.67, "HSE06-D3(BJ)": 2.07}, "dipole_e_Å": 0.07}, {"state": "the saddle", "is": "a saddle", "energy_eV": 1.31, "lengths_Å": {"Ge52–Cl85": 2.9, "Si81–H76": 1.57, "Ge52–H76": 1.78, "Si81–Cl85": 2.76}, "angles_deg": {"H76–Ge52–Cl85": 67, "Si81–Cl85–Ge52": 65, "Ge52–H76–Si81": 131, "Cl85–Si81–H76": 73}, "imaginary_wavenumber_per_cm": 128, "bonded_neighbours_Å": {"Ge52": "H76 1.78, Si49 2.44, Ge44 2.44, Ge45 2.47", "H76": "Si81 1.57, Ge52 1.78", "Si81": "H82 1.47, H83 1.47, H84 1.50, H76 1.57", "Cl85": "none"}, "loewdin_charges_e": {"Ge52": 0.27, "H76": -0.09, "Si81": 0.7, "Cl85": -0.54, "mean of all atoms": 0.03}, "gap_eV": {"r²SCAN+rVV10": 1.45, "HSE06-D3(BJ)": 1.87}, "dipole_e_Å": -0.22}, {"state": "the path's end", "is": "a minimum", "energy_eV": -0.07, "lengths_Å": {"Ge52–Cl85": 2.2, "Si81–H76": 1.48, "Ge52–H76": 4.03, "Si81–Cl85": 3.44}, "bonded_neighbours_Å": {"Ge52": "Cl85 2.20, Ge44 2.44, Ge45 2.45, Si49 2.46", "H76": "Si81 1.48", "Si81": "H83 1.48, H82 1.48, H84 1.48, H76 1.48", "Cl85": "Ge52 2.20"}, "loewdin_charges_e": {"Ge52": 0.29, "H76": -0.11, "Si81": 0.54, "Cl85": -0.27, "mean of all atoms": 0.03}, "gap_eV": {"r²SCAN+rVV10": 1.66, "HSE06-D3(BJ)": 2.05}, "dipole_e_Å": -0.22}, {"state": "the surface after the step", "is": "a minimum", "lengths_Å": {"Ge52–Cl85": 2.19}, "bonded_neighbours_Å": {"Ge52": "Cl85 2.19, Ge44 2.44, Ge45 2.45, Si49 2.46", "Cl85": "Ge52 2.19"}, "loewdin_charges_e": {"Ge52": 0.29, "Cl85": -0.27, "mean of all atoms": 0.03}, "gap_eV": {"r²SCAN+rVV10": 1.66, "HSE06-D3(BJ)": 2.05}, "band_edges_from_the_vacuum_eV": {"r²SCAN+rVV10": {"highest_filled": -5.39, "lowest_empty": -3.73}, "HSE06-D3(BJ)": {"highest_filled": -5.61, "lowest_empty": -3.56}}, "dipole_e_Å": -0.22}, {"state": "the leaving gas", "is": "a molecule of SiH₄", "lengths_Å": {"Si81–H76": 1.48}, "bonded_neighbours_Å": {"H76": "Si81 1.48", "Si81": "H84 1.48, H82 1.48, H83 1.48, H76 1.48"}, "loewdin_charges_e": {"H76": -0.08, "Si81": 0.56, "mean of all atoms": 0.05}, "homo_lumo_gap_eV": {"r²SCAN+rVV10": 8.81, "HSE06-D3(BJ)": 9.02}}], "vibrations_at_its_top": {"method": "r²SCAN+rVV10, harmonic, with imaginary wavenumbers written as negative", "moving_atoms": "H4ClSi", "zero_point_energy_less_the_reactants_eV": 0.0, "wavenumbers_per_cm": [2297, 2255, 2140, 1769, 1077, 991, 896, 828, 754, 486, 435, 255, 137, 109, 101, 52, 48, -123]}, "positions_Å": {"the saddle": "Ge44 6.80 1.37 13.95; Ge45 9.66 4.24 13.83; Si49 6.01 5.17 15.13; Ge52 7.68 3.38 15.01; H76 8.54 3.28 16.56; Si81 8.63 2.12 17.62; H82 8.25 2.55 18.97; H83 8.19 0.82 17.11; H84 10.13 2.11 17.56; Cl85 5.95 2.67 17.24", "the surface after the step": "Ge44 6.82 1.41 13.92; Ge45 9.66 4.25 13.84; Si49 6.04 5.09 15.11; Ge52 7.76 3.33 15.09; Cl85 8.34 2.84 17.15"}}, {"sort": "a swap of its Cl for the hydrogen of the face's Si–H", "equation": "Si–H* + SiH₃Cl → Si–Cl* + SiH₄", "reacting_bonds": {"where_the_path's_search_began": "at a SiH bonded to three Ge", "bonds_to_form": ["Si53–Cl85", "Si81–H77"], "bonds_to_break": ["Si53–H77"], "bonds_free_to_break_or_stay": ["Si81–Cl85"]}, "outcome": "One saddle was found on the path.", "values": [{"quantity": "barrier, from the bound molecule to the highest saddle", "eV": {"r²SCAN+rVV10": 1.68, "HSE06-D3(BJ)": 1.7, "optB88-vdW": 1.59, "rev-vdW-DF2": 1.56, "ωB97M-V": 1.86, "r²SCAN+rVV10 in VASP": 1.7}, "agreement": "The slab's 5 methods with dispersion span 0.30 eV, or 18% of r²SCAN+rVV10's value."}, {"quantity": "energy of the highest saddle, from the reactants apart", "eV": {"r²SCAN+rVV10": 1.41, "HSE06-D3(BJ)": 1.29, "optB88-vdW": 1.24, "rev-vdW-DF2": 1.29, "ωB97M-V": 1.51, "r²SCAN+rVV10 in VASP": 1.42}, "agreement": "The slab's 5 methods with dispersion agree on the sign, and span 0.27 eV, or 19% of r²SCAN+rVV10's value."}, {"quantity": "reaction energy with all the products on the surface, from the reactants apart", "eV": {"r²SCAN+rVV10": -0.23, "HSE06-D3(BJ)": -0.36, "optB88-vdW": -0.35, "rev-vdW-DF2": -0.26, "ωB97M-V": -0.29, "r²SCAN+rVV10 in VASP": -0.24}, "agreement": "The slab's 5 methods with dispersion agree on the sign, and span 0.13 eV, or 57% of r²SCAN+rVV10's value."}, {"quantity": "reaction energy with the by-product in the gas, from the reactants apart", "eV": {"r²SCAN+rVV10": -0.08, "HSE06-D3(BJ)": -0.12, "optB88-vdW": -0.14, "rev-vdW-DF2": -0.11, "ωB97M-V": -0.07, "r²SCAN+rVV10 in VASP": -0.08}, "agreement": "The slab's 5 methods with dispersion agree on the sign, and span 0.07 eV, about a value near zero."}, {"quantity": "desorption energy of the by-product, which includes the surface's relaxation afterwards, with no barrier searched for", "eV": {"r²SCAN+rVV10": 0.15, "HSE06-D3(BJ)": 0.24, "optB88-vdW": 0.21, "rev-vdW-DF2": 0.15, "ωB97M-V": 0.22, "r²SCAN+rVV10 in VASP": 0.16}, "agreement": "The slab's 5 methods with dispersion agree on the sign, and span 0.09 eV, or 60% of r²SCAN+rVV10's value."}], "states": [{"state": "the saddle", "is": "a saddle", "energy_eV": 1.41, "lengths_Å": {"Si53–Cl85": 2.6, "Si81–H77": 1.61, "Si53–H77": 1.65, "Si81–Cl85": 2.52}, "angles_deg": {"H77–Si53–Cl85": 71, "Si81–Cl85–Si53": 70, "Si53–H77–Si81": 128, "Cl85–Si81–H77": 74}, "imaginary_wavenumber_per_cm": 208, "bonded_neighbours_Å": {"Si53": "H77 1.65, Ge46 2.39, Ge50 2.45, Ge45 2.45, Cl85 2.60", "H77": "Si81 1.61, Si53 1.65", "Si81": "H82 1.47, H84 1.48, H83 1.50, H77 1.61, Cl85 2.52", "Cl85": "Si81 2.52, Si53 2.60"}, "loewdin_charges_e": {"Si53": 0.4, "H77": -0.1, "Si81": 0.72, "Cl85": -0.41, "mean of all atoms": 0.03}, "gap_eV": {"r²SCAN+rVV10": 1.57, "HSE06-D3(BJ)": 1.98}, "dipole_e_Å": -0.11}, {"state": "the path's end", "is": "a minimum", "energy_eV": -0.23, "lengths_Å": {"Si53–Cl85": 2.08, "Si81–H77": 1.48, "Si53–H77": 4.05, "Si81–Cl85": 3.45}, "bonded_neighbours_Å": {"Si53": "Cl85 2.08, Ge46 2.38, Ge45 2.40, Ge50 2.44", "H77": "Si81 1.48", "Si81": "H84 1.48, H82 1.48, H83 1.48, H77 1.48", "Cl85": "Si53 2.08"}, "loewdin_charges_e": {"Si53": 0.43, "H77": -0.11, "Si81": 0.53, "Cl85": -0.23, "mean of all atoms": 0.03}, "gap_eV": {"r²SCAN+rVV10": 1.66, "HSE06-D3(BJ)": 2.06}, "dipole_e_Å": -0.12}, {"state": "the surface after the step", "is": "a minimum", "lengths_Å": {"Si53–Cl85": 2.08}, "bonded_neighbours_Å": {"Si53": "Cl85 2.08, Ge46 2.38, Ge45 2.39, Ge50 2.45", "Cl85": "Si53 2.08"}, "loewdin_charges_e": {"Si53": 0.44, "Cl85": -0.24, "mean of all atoms": 0.03}, "gap_eV": {"r²SCAN+rVV10": 1.66, "HSE06-D3(BJ)": 2.05}, "band_edges_from_the_vacuum_eV": {"r²SCAN+rVV10": {"highest_filled": -5.25, "lowest_empty": -3.59}, "HSE06-D3(BJ)": {"highest_filled": -5.47, "lowest_empty": -3.41}}, "dipole_e_Å": -0.11}]}, {"sort": "exchange of its Cl with the face's Ge–H", "equation": "Ge–H* + SiH₃Cl → Ge–SiH₃* + HCl", "reacting_bonds": {"where_the_path's_search_began": "at a GeH bonded to two Ge and one Si, with that group's own hydrogen", "bonds_to_form": ["H76–Cl85", "Si81–Ge52"], "bonds_to_break": ["Ge52–H76", "Si81–Cl85"]}, "outcome": "One saddle was found on the path.", "values": [{"quantity": "barrier, from the bound molecule to the highest saddle", "eV": {"r²SCAN+rVV10": 1.72, "HSE06-D3(BJ)": 1.75, "optB88-vdW": 1.58, "rev-vdW-DF2": 1.56, "ωB97M-V": 1.93, "r²SCAN+rVV10 in VASP": 1.71}, "agreement": "The slab's 5 methods with dispersion span 0.37 eV, or 22% of r²SCAN+rVV10's value."}, {"quantity": "energy of the highest saddle, from the reactants apart", "eV": {"r²SCAN+rVV10": 1.44, "HSE06-D3(BJ)": 1.35, "optB88-vdW": 1.23, "rev-vdW-DF2": 1.29, "ωB97M-V": 1.58, "r²SCAN+rVV10 in VASP": 1.43}, "agreement": "The slab's 5 methods with dispersion agree on the sign, and span 0.35 eV, or 24% of r²SCAN+rVV10's value."}, {"quantity": "reaction energy with all the products on the surface, from the reactants apart", "eV": {"r²SCAN+rVV10": 0.33, "HSE06-D3(BJ)": 0.13, "optB88-vdW": 0.24, "rev-vdW-DF2": 0.29, "ωB97M-V": 0.31, "r²SCAN+rVV10 in VASP": 0.3}, "agreement": "The slab's 5 methods with dispersion agree on the sign, and span 0.20 eV, or 61% of r²SCAN+rVV10's value."}, {"quantity": "reaction energy with the by-product in the gas, from the reactants apart", "eV": {"r²SCAN+rVV10": 0.5, "HSE06-D3(BJ)": 0.33, "optB88-vdW": 0.42, "rev-vdW-DF2": 0.43, "ωB97M-V": 0.51, "r²SCAN+rVV10 in VASP": 0.48}, "agreement": "The slab's 5 methods with dispersion agree on the sign, and span 0.18 eV, or 36% of r²SCAN+rVV10's value."}, {"quantity": "desorption energy of the by-product, which includes the surface's relaxation afterwards, with no barrier searched for", "eV": {"r²SCAN+rVV10": 0.17, "HSE06-D3(BJ)": 0.2, "optB88-vdW": 0.19, "rev-vdW-DF2": 0.14, "ωB97M-V": 0.2, "r²SCAN+rVV10 in VASP": 0.18}, "agreement": "The slab's 5 methods with dispersion agree on the sign, and span 0.06 eV, or 35% of r²SCAN+rVV10's value."}], "states": [{"state": "the saddle", "is": "a saddle", "energy_eV": 1.44, "lengths_Å": {"H76–Cl85": 2.02, "Si81–Ge52": 2.73, "Ge52–H76": 1.8, "Si81–Cl85": 3.11}, "angles_deg": {"Ge52–H76–Cl85": 135, "Si81–Cl85–H76": 28, "H76–Ge52–Si81": 35, "Cl85–Si81–Ge52": 74}, "imaginary_wavenumber_per_cm": 306, "bonded_neighbours_Å": {"Ge52": "H76 1.80, Ge44 2.43, Ge45 2.45, Si49 2.45, Si81 2.73", "H76": "Si81 1.62, Ge52 1.80", "Si81": "H83 1.47, H82 1.48, H84 1.49, H76 1.62, Ge52 2.73", "Cl85": "none"}, "loewdin_charges_e": {"Ge52": 0.14, "H76": 0.05, "Si81": 0.64, "Cl85": -0.57, "mean of all atoms": 0.03}, "gap_eV": {"r²SCAN+rVV10": 1.62, "HSE06-D3(BJ)": 2.01}, "dipole_e_Å": -0.03}, {"state": "the path's end", "is": "a minimum", "energy_eV": 0.33, "lengths_Å": {"H76–Cl85": 1.29, "Si81–Ge52": 2.38, "Ge52–H76": 3.95, "Si81–Cl85": 3.46}, "bonded_neighbours_Å": {"Ge52": "Si81 2.38, Si49 2.45, Ge44 2.45, Ge45 2.46", "H76": "Cl85 1.29", "Si81": "H83 1.48, H82 1.48, H84 1.49, Ge52 2.38", "Cl85": "H76 1.29"}, "loewdin_charges_e": {"Ge52": -0.05, "H76": 0.25, "Si81": 0.44, "Cl85": -0.17, "mean of all atoms": 0.03}, "gap_eV": {"r²SCAN+rVV10": 1.68, "HSE06-D3(BJ)": 2.08}, "dipole_e_Å": -0.03}, {"state": "the surface after the step", "is": "a minimum", "lengths_Å": {"Si81–Ge52": 2.37}, "bonded_neighbours_Å": {"Ge52": "Si81 2.37, Si49 2.45, Ge44 2.45, Ge45 2.45", "Si81": "H84 1.49, H83 1.49, H82 1.49, Ge52 2.37"}, "loewdin_charges_e": {"Ge52": -0.05, "Si81": 0.44, "mean of all atoms": 0.03}, "gap_eV": {"r²SCAN+rVV10": 1.68, "HSE06-D3(BJ)": 2.08}, "band_edges_from_the_vacuum_eV": {"r²SCAN+rVV10": {"highest_filled": -5.05, "lowest_empty": -3.37}, "HSE06-D3(BJ)": {"highest_filled": -5.27, "lowest_empty": -3.19}}, "dipole_e_Å": 0.02}]}, {"sort": "exchange of its Cl with the face's Si–H", "equation": "Si–H* + SiH₃Cl → Si–SiH₃* + HCl", "reacting_bonds": {"where_the_path's_search_began": "at a SiH bonded to two Ge and one Si, with that group's own hydrogen", "bonds_to_form": ["H73–Cl85", "Si81–Si49"], "bonds_to_break": ["Si49–H73", "Si81–Cl85"]}, "outcome": "One saddle was found on the path.", "values": [{"quantity": "barrier, from the bound molecule to the highest saddle", "eV": {"r²SCAN+rVV10": 1.81, "HSE06-D3(BJ)": 1.81, "optB88-vdW": 1.74, "rev-vdW-DF2": 1.69, "ωB97M-V": 1.99, "r²SCAN+rVV10 in VASP": 1.82}, "agreement": "The slab's 5 methods with dispersion span 0.30 eV, or 17% of r²SCAN+rVV10's value."}, {"quantity": "energy of the highest saddle, from the reactants apart", "eV": {"r²SCAN+rVV10": 1.54, "HSE06-D3(BJ)": 1.41, "optB88-vdW": 1.39, "rev-vdW-DF2": 1.43, "ωB97M-V": 1.64, "r²SCAN+rVV10 in VASP": 1.54}, "agreement": "The slab's 5 methods with dispersion agree on the sign, and span 0.25 eV, or 16% of r²SCAN+rVV10's value."}, {"quantity": "reaction energy with all the products on the surface, from the reactants apart", "eV": {"r²SCAN+rVV10": 0.49, "HSE06-D3(BJ)": 0.29, "optB88-vdW": 0.43, "rev-vdW-DF2": 0.46, "ωB97M-V": 0.51, "r²SCAN+rVV10 in VASP": 0.47}, "agreement": "The slab's 5 methods with dispersion agree on the sign, and span 0.22 eV, or 45% of r²SCAN+rVV10's value."}, {"quantity": "reaction energy with the by-product in the gas, from the reactants apart", "eV": {"r²SCAN+rVV10": 0.62, "HSE06-D3(BJ)": 0.43, "optB88-vdW": 0.56, "rev-vdW-DF2": 0.54, "ωB97M-V": 0.65, "r²SCAN+rVV10 in VASP": 0.6}, "agreement": "The slab's 5 methods with dispersion agree on the sign, and span 0.22 eV, or 35% of r²SCAN+rVV10's value."}, {"quantity": "desorption energy of the by-product, which includes the surface's relaxation afterwards, with no barrier searched for", "eV": {"r²SCAN+rVV10": 0.13, "HSE06-D3(BJ)": 0.15, "optB88-vdW": 0.13, "rev-vdW-DF2": 0.08, "ωB97M-V": 0.14, "r²SCAN+rVV10 in VASP": 0.13}, "agreement": "The slab's 5 methods with dispersion agree on the sign, and span 0.07 eV, or 54% of r²SCAN+rVV10's value."}], "states": [{"state": "the saddle", "is": "a saddle", "energy_eV": 1.54, "lengths_Å": {"H73–Cl85": 2.03, "Si81–Si49": 2.64, "Si49–H73": 1.7, "Si81–Cl85": 3.03}, "angles_deg": {"Si49–H73–Cl85": 138, "Si81–Cl85–H73": 30, "H73–Si49–Si81": 37, "Cl85–Si81–Si49": 75}, "imaginary_wavenumber_per_cm": 324, "bonded_neighbours_Å": {"Si49": "H73 1.70, Si42 2.35, Si81 2.64, Ge41 2.39, Ge52 2.44", "H73": "Si81 1.63, Si49 1.70", "Si81": "H83 1.47, H82 1.47, H84 1.49, H73 1.63, Si49 2.64", "Cl85": "none"}, "loewdin_charges_e": {"Si49": 0.23, "H73": 0.05, "Si81": 0.66, "Cl85": -0.57, "mean of all atoms": 0.03}, "gap_eV": {"r²SCAN+rVV10": 1.57, "HSE06-D3(BJ)": 1.97}, "dipole_e_Å": -0.02}, {"state": "the path's end", "is": "a minimum", "energy_eV": 0.49, "lengths_Å": {"H73–Cl85": 1.3, "Si81–Si49": 2.34, "Si49–H73": 3.86, "Si81–Cl85": 3.4}, "bonded_neighbours_Å": {"Si49": "Si81 2.34, Si42 2.37, Ge41 2.40, Ge52 2.45", "H73": "Cl85 1.30", "Si81": "H83 1.48, H82 1.48, H84 1.49, Si49 2.34", "Cl85": "H73 1.30"}, "loewdin_charges_e": {"Si49": 0.05, "H73": 0.25, "Si81": 0.41, "Cl85": -0.18, "mean of all atoms": 0.03}, "gap_eV": {"r²SCAN+rVV10": 1.69, "HSE06-D3(BJ)": 2.08}, "dipole_e_Å": -0.06}, {"state": "the surface after the step", "is": "a minimum", "lengths_Å": {"Si81–Si49": 2.33}, "bonded_neighbours_Å": {"Si49": "Si81 2.33, Si42 2.36, Ge41 2.40, Ge52 2.45", "Si81": "H82 1.49, H84 1.49, H83 1.49, Si49 2.33"}, "loewdin_charges_e": {"Si49": 0.05, "Si81": 0.41, "mean of all atoms": 0.03}, "gap_eV": {"r²SCAN+rVV10": 1.69, "HSE06-D3(BJ)": 2.08}, "band_edges_from_the_vacuum_eV": {"r²SCAN+rVV10": {"highest_filled": -5.08, "lowest_empty": -3.39}, "HSE06-D3(BJ)": {"highest_filled": -5.29, "lowest_empty": -3.21}}, "dipole_e_Å": 0.0}]}], "other_sorts_that_were_searched": [{"sort": "scission of its Si–Cl bond", "equation": "SiH₃Cl → SiH₃* + Cl*", "outcome": "The potential ranked it behind those above, so DFT didn't follow it."}, {"sort": "exchange of its H with the face's Ge–H", "equation": "Ge–H* + SiH₃Cl → Ge–SiH₂Cl* + H₂", "outcome": "The potential ranked it behind those above, so DFT didn't follow it."}, {"sort": "exchange of its H with the face's Si–H", "equation": "Si–H* + SiH₃Cl → Si–SiH₂Cl* + H₂", "outcome": "The potential ranked it behind those above, so DFT didn't follow it."}], "rates": {"about": "Rates are by transition-state theory, from each named method's energies on r²SCAN+rVV10's structures, with a value for each temperature. The spread is the range of the methods' logarithms. rev-vdW-DF2 and optB88-vdW are close kin, so their agreement shows little. Gases are ideal, with their translation, rigid rotation, symmetry number and spin. Calculated vibrations are r²SCAN+rVV10's harmonic ones, of the whole molecule and of the surface's light atoms that it engages. A small imaginary one counts as real, and any under 50 cm⁻¹ is raised to that. Estimated vibrations come from a rule of ours, which turns a gas's rigid motions into soft vibrations and is fitted to calculated ones, so their prefactors are only typical ones. On 919 calculated states, most of them outside that fit, it misses the free energy's thermal part by 12% on average (about 13-fold in a rate at 280 °C), and by far more with bulky ligands, so it's shifted to match a like calculated state where there is one. Every site is taken to cover 0.2 nm², to match the calculated one, to ignore its neighbours and to trap each molecule that strikes it while it's empty. Desorption follows from that by detailed balance. “At once” marks a constant over kT/h, about 10¹³ s⁻¹, where this theory fails and no spread is given. A reaction's rate is how fast an unreacted site is converted for good, if that were its only reaction. A product can fall back until its by-product leaves, or until a further step uses it up, which is assumed to take a second. Only the time that a site spends unreacted is counted, so a rate can exceed that step's. The rate includes the wait for a molecule, so it can't exceed the collisions, and methods that all reach that limit may still differ on the barrier. Tunnelling, other conformers and a weakly bound molecule's free gliding are left out, so the spread isn't the whole error. These are single steps on an ideal face, and not rates of growth.", "celsius": [150, 250, 350, 450], "gas_pressure_Pa": 10, "log10_collisions_with_a_site_per_second": [4.5, 4.5, 4.4, 4.4], "the_whole_molecule": {"vibrations": "calculated", "entropy_of_adsorption_J_per_mol_K_at_250_C_and_1_bar": -133, "desorption": {"log10_rate_constant_per_second": {"r²SCAN+rVV10": ["at once", "at once", "at once", "at once"], "rev-vdW-DF2": ["at once", "at once", "at once", "at once"], "optB88-vdW": [12.3, 12.9, "at once", "at once"], "HSE06-D3(BJ)": [11.7, 12.3, 12.8, 13.1], "ωB97M-V": [12.3, 12.9, "at once", "at once"]}}, "log10_share_of_sites_taken_if_it_did_not_react": {"r²SCAN+rVV10": [-8.7, -9.2, -9.5, -9.6], "rev-vdW-DF2": [-8.8, -9.2, -9.5, -9.7], "optB88-vdW": [-7.8, -8.5, -8.8, -9.1], "HSE06-D3(BJ)": [-7.2, -7.9, -8.4, -8.7], "ωB97M-V": [-7.8, -8.4, -8.8, -9.1], "spread": [1.6, 1.3, 1.1, 1.0]}}, "reactions": [{"equation": "Ge–H* + SiH₃Cl → Ge–Cl* + SiH₄", "vibrations": "calculated", "over_its_transition_state_from_the_bound_molecule": {"log10_prefactor_per_second_at_250_C": 12.4, "arrhenius_activation_energy_eV_at_250_C": {"r²SCAN+rVV10": 1.57, "rev-vdW-DF2": 1.39, "optB88-vdW": 1.39, "HSE06-D3(BJ)": 1.59, "ωB97M-V": 1.7}, "log10_rate_constant_per_second": {"r²SCAN+rVV10": [-6.3, -2.7, -0.3, 1.5], "rev-vdW-DF2": [-4.2, -1.0, 1.1, 2.7], "optB88-vdW": [-4.1, -1.0, 1.2, 2.7], "HSE06-D3(BJ)": [-6.6, -3.0, -0.5, 1.3], "ωB97M-V": [-7.9, -4.0, -1.4, 0.5], "spread": [3.8, 3.0, 2.6, 2.2]}}, "log10_reverse_rate_constant_per_second": {"r²SCAN+rVV10": [-4.7, -1.6, 0.5, 2.0], "rev-vdW-DF2": [-3.5, -0.6, 1.3, 2.7], "optB88-vdW": [-3.7, -0.8, 1.2, 2.6], "HSE06-D3(BJ)": [-5.0, -1.9, 0.3, 1.8], "ωB97M-V": [-5.8, -2.5, -0.2, 1.4], "spread": [2.3, 1.9, 1.5, 1.3]}, "desorption_of_its_by_product": {"log10_rate_constant_per_second": {"r²SCAN+rVV10": ["at once", "at once", "at once", "at once"], "rev-vdW-DF2": ["at once", "at once", "at once", "at once"], "optB88-vdW": [12.6, 12.9, 13.1, 13.2], "HSE06-D3(BJ)": [12.3, 12.6, 12.8, 12.9], "ωB97M-V": [12.6, 12.9, 13.1, 13.1]}}, "log10_chance_that_a_colliding_molecule_reacts_before_it_leaves": {"r²SCAN+rVV10": [-19.5, -16.4, -14.2, -12.6], "rev-vdW-DF2": [-17.5, -14.7, -12.8, -11.4], "optB88-vdW": [-16.5, -13.9, -12.1, -10.7], "HSE06-D3(BJ)": [-18.2, -15.3, -13.3, -11.8], "ωB97M-V": [-20.2, -16.9, -14.6, -12.9], "spread": [3.7, 3.0, 2.5, 2.2]}, "log10_rate_per_site_per_second_if_it_were_the_only_reaction": {"r²SCAN+rVV10": [-15.0, -11.9, -9.8, -8.2], "rev-vdW-DF2": [-13.0, -10.3, -8.4, -7.0], "optB88-vdW": [-12.0, -9.4, -7.7, -6.4], "HSE06-D3(BJ)": [-13.7, -10.9, -8.9, -7.4], "ωB97M-V": [-15.7, -12.4, -10.2, -8.5], "spread": [3.7, 3.0, 2.5, 2.1]}}, {"equation": "Si–H* + SiH₃Cl → Si–Cl* + SiH₄", "vibrations": "calculated and estimated", "over_its_transition_state_from_the_bound_molecule": {"log10_prefactor_per_second_at_250_C": 12.4, "log10_rate_constant_per_second": {"r²SCAN+rVV10": [-7.4, -3.6, -1.0, 0.8], "rev-vdW-DF2": [-5.9, -2.4, 0.0, 1.7], "optB88-vdW": [-6.2, -2.7, -0.2, 1.5], "HSE06-D3(BJ)": [-7.6, -3.7, -1.1, 0.7], "ωB97M-V": [-9.5, -5.3, -2.5, -0.4], "spread": [3.6, 2.9, 2.5, 2.1]}}, "log10_rate_per_site_per_second_if_it_were_the_only_reaction": {"r²SCAN+rVV10": [-16.1, -12.8, -10.5, -8.8], "rev-vdW-DF2": [-14.7, -11.6, -9.5, -8.0], "optB88-vdW": [-14.1, -11.1, -9.1, -7.6], "HSE06-D3(BJ)": [-14.7, -11.6, -9.5, -8.0], "ωB97M-V": [-17.3, -13.7, -11.3, -9.5], "spread": [3.2, 2.6, 2.2, 1.9]}}, {"equation": "Ge–H* + SiH₃Cl → Ge–SiH₃* + HCl", "vibrations": "calculated and estimated", "over_its_transition_state_from_the_bound_molecule": {"log10_prefactor_per_second_at_250_C": 12.8, "log10_rate_constant_per_second": {"r²SCAN+rVV10": [-7.1, -3.3, -0.7, 1.2], "rev-vdW-DF2": [-5.2, -1.7, 0.6, 2.3], "optB88-vdW": [-5.4, -1.9, 0.5, 2.2], "HSE06-D3(BJ)": [-7.5, -3.6, -1.0, 0.9], "ωB97M-V": [-9.7, -5.4, -2.5, -0.3], "spread": [4.5, 3.7, 3.1, 2.6]}}, "log10_rate_per_site_per_second_if_it_were_the_only_reaction": {"r²SCAN+rVV10": [-15.8, -12.5, -10.1, -8.4], "rev-vdW-DF2": [-14.0, -11.0, -8.9, -7.4], "optB88-vdW": [-13.2, -10.4, -8.4, -6.9], "HSE06-D3(BJ)": [-14.6, -11.5, -9.3, -7.8], "ωB97M-V": [-17.5, -13.8, -11.3, -9.4], "spread": [4.3, 3.4, 2.9, 2.5]}}, {"equation": "Si–H* + SiH₃Cl → Si–SiH₃* + HCl", "vibrations": "calculated and estimated", "over_its_transition_state_from_the_bound_molecule": {"log10_prefactor_per_second_at_250_C": 12.8, "log10_rate_constant_per_second": {"r²SCAN+rVV10": [-8.3, -4.3, -1.6, 0.4], "rev-vdW-DF2": [-6.9, -3.1, -0.6, 1.3], "optB88-vdW": [-7.5, -3.6, -1.0, 0.9], "HSE06-D3(BJ)": [-8.3, -4.3, -1.6, 0.4], "ωB97M-V": [-10.4, -6.0, -3.0, -0.8], "spread": [3.5, 2.9, 2.4, 2.1]}}, "log10_rate_per_site_per_second_if_it_were_the_only_reaction": {"r²SCAN+rVV10": [-17.1, -13.5, -11.0, -9.2], "rev-vdW-DF2": [-15.7, -12.4, -10.1, -8.4], "optB88-vdW": [-15.3, -12.0, -9.8, -8.2], "HSE06-D3(BJ)": [-15.5, -12.2, -9.9, -8.3], "ωB97M-V": [-18.2, -14.4, -11.8, -9.9], "spread": [2.9, 2.4, 2.0, 1.7]}}]}, "run_times": ["relaxations with a learned potential, and not DFT, 2 runs (85 atoms): 1 to 30 s each on one shared H100.", "anneals by molecular dynamics, and relaxations with a learned potential, and not DFT, 5 runs (80 to 85 atoms): 17 to 56 s each on one shared H100.", "search for poses with the learned potential PET-MAD-S 1.6.0 and D3 (85 atoms): 600 s on 16 vCPUs (Intel Xeon).", "r²SCAN+rVV10 relaxation in our DFT code, with the learned potential PET-MAD choosing the steps, 18 runs (80 to 85 atoms): 41 to 201 s each on 16 vCPUs (AMD EPYC, Intel Xeon).", "r²SCAN+rVV10 single point in our DFT code, with a search for lower electronic states, 25 runs (80 to 85 atoms): 60 to 350 s each on 16 vCPUs (AMD EPYC, Intel Xeon).", "r²SCAN+rVV10 relaxation of a molecule in our DFT code, with the learned potential PET-MAD choosing the steps, 5 runs (2 to 5 atoms): 19 to 154 s each on 8 vCPUs (AMD EPYC, Intel Xeon).", "r²SCAN+rVV10 single point of a molecule in our DFT code, with a search for lower electronic states, 5 runs (2 to 5 atoms): 21 to 47 s each on 8 vCPUs (AMD EPYC, Intel Xeon).", "search for the step's paths with the learned potential PET-MAD and D3(BJ), 7 runs (85 atoms): 1,030 to 3,183 s each on 16 vCPUs (AMD EPYC, Intel Xeon).", "first guesses at the step's saddles with the learned potential PET-MAD and D3(BJ), 7 runs (85 atoms): 177 to 368 s each on 16 vCPUs (AMD EPYC, Intel Xeon).", "searches for saddles and their ends with a learned potential, and not DFT, 21 runs (85 atoms): 7 to 355 s each on one shared H100.", "checks of the proposed structures with the learned potential PET-MAD and D3(BJ), 7 runs (85 atoms): 46 to 419 s each on 8 vCPUs (AMD EPYC).", "r²SCAN+rVV10 search for saddles and their ends in our DFT code, with the learned potential PET-MAD choosing the steps, 4 runs (85 atoms): 815 to 1,888 s each on 32 vCPUs (Intel Xeon).", "rev-vdW-DF2 single point of a molecule in our DFT code, with a search for lower electronic states, 5 runs (2 to 5 atoms): 16 to 33 s each on 8 vCPUs (AMD EPYC, Intel Xeon).", "optB88-vdW single point of a molecule in our DFT code, with a search for lower electronic states, 5 runs (2 to 5 atoms): 17 to 33 s each on 8 vCPUs (AMD EPYC, Intel Xeon).", "HSE06-D3(BJ) single point of a molecule in our DFT code, with a search for lower electronic states, 5 runs (2 to 5 atoms): 17 to 35 s each on 8 vCPUs (AMD EPYC, Intel Xeon).", "ωB97M-V single point of a molecule in our DFT code, with a search for lower electronic states, 5 runs (2 to 5 atoms): 41 to 74 s each on 8 vCPUs (AMD EPYC, Intel Xeon).", "rev-vdW-DF2 single point in our DFT code, with a search for lower electronic states, 2 runs (80 to 85 atoms): 60 to 124 s each on 16 vCPUs (AMD EPYC, Intel Xeon).", "optB88-vdW single point in our DFT code, with a search for lower electronic states, 2 runs (80 to 85 atoms): 61 to 177 s each on 16 vCPUs (AMD EPYC, Intel Xeon).", "HSE06-D3(BJ) single point in our DFT code, with a search for lower electronic states, 2 runs (80 to 85 atoms): 324 to 554 s each on 16 vCPUs (AMD EPYC, Intel Xeon).", "ωB97M-V single point in our DFT code, with a search for lower electronic states, 2 runs (80 to 85 atoms): 1,348 to 2,717 s each on 16 vCPUs (AMD EPYC, Intel Xeon).", "rev-vdW-DF2 single points on 4 structures in our DFT code, with a search for lower electronic states, 4 runs (85 atoms): 209 to 503 s each on 16 vCPUs (AMD EPYC, Intel Xeon).", "optB88-vdW single points on 4 structures in our DFT code, with a search for lower electronic states, 4 runs (85 atoms): 198 to 874 s each on 16 vCPUs (AMD EPYC, Intel Xeon).", "HSE06-D3(BJ) single points on 4 structures in our DFT code, with a search for lower electronic states, 4 runs (85 atoms): 1,557 to 5,125 s each on 16 vCPUs (AMD EPYC, Intel Xeon).", "ωB97M-V single points on 4 structures in our DFT code, with a search for lower electronic states, 4 runs (85 atoms): 7,153 to 11,525 s each on 16 vCPUs (AMD EPYC, Intel Xeon).", "r²SCAN+rVV10 force constants by finite differences in our DFT code, 11 runs (80 to 85 atoms): 80 to 1,984 s each on 16 vCPUs (AMD EPYC, Intel Xeon).", "r²SCAN+rVV10 force constants by finite differences in our DFT code, 2 runs (5 atoms): 81 to 464 s each on 8 vCPUs (AMD EPYC, Intel Xeon)."]}